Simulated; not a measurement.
{"formula": "LiGa", "space_group": "Fd-3m", "property": "barrier to an atom's migration", "of": {"atom": "Li", "mechanism": "vacancy", "path": "the easiest"}, "method": {"name": "r²SCAN in a supercell, on paths from nudged elastic bands in the learned potential PET-MAD", "program": "The DFT code, with UPET 0.3.1 and ASE 3.30 for the paths", "known_error": "For vacancies in eight pure metals in our tests, plain r²SCAN missed measured barriers by 0.12 eV on average."}, "notes": ["The barrier is the least energy, above the lowest form of one isolated vacancy, at which the hops that were found join into an endless path. The energy to make the vacancy, its binding to other defects, and zero-point motion are left out.", "The supercell has 64 atoms and repeats every 10.7 Å, with the crystal's lattice held. The vacancy is neutral, since the crystal is a metal.", "The potential's own figures, the neighbours at the saddle and the size corrections come from structures that the learned potential PET-MAD relaxed and DFT didn't. The potential was trained on r²SCAN.", "Each energy has its own size correction, for the strain between the defect and its periodic copies, which the potential finds in a cell of 256 atoms.", "The search follows a limited number of forms and hops, and can miss a lower path.", "Fixed settings of the search for hops, unless a run says otherwise: BFGS relaxes the defect's forms to 0.015 eV/Å or for 150 steps, whichever comes first. Each hop is first relaxed halfway along, in up to 5 of the roomiest ways past the atoms in between. Only hops that may bear on a barrier, and a few more, get a band, by one of those ways. Another way gets one only if its middle lies below that band's top, so a lower way can be missed. A band starts with 5 to 9 images between its ends, and has springs of 1 eV/Å² and the improved tangent. FIRE moves it to 0.3 eV/Å or for 25 steps, and then, with its top image climbing and looser limits for the others, to 0.04 eV/Å or for 80 steps. A band that passes a resting place is split there. A top image that hasn't settled is then moved on its own, by BFGS. A hop is given up if its ends relax to other places, if over 0.12 eV/Å is left on its top image, or if an atom jumps over 2.2 Å between images. In a larger cell BFGS relaxes each form and saddle to 0.01 eV/Å or for 110 steps, with a saddle kept from moving along its unstable mode, or along its band if none is found. It counts as lost there if its fastest atom's distance to one of its 4 nearest neighbours changes by over 0.3 Å. Any band still running 120 minutes into the search is stopped, and so is any relaxation at 180 minutes.", "Fixed settings of the denser bands in PET-MAD: up to 12 hops that still have no saddle, and may decide the easiest path or the barrier that was asked for, get such bands from two starts, and keep the lower. Those have 7 to 35 images between their ends, whatever number the run has set, and springs of 5 eV/Å². FIRE moves them whole for up to 250 steps, and only then do their top images climb, by BFGS. They are given up 220 minutes into the search, and in this potential the search's other two limits on time are 180 minutes longer than usual.", "Fixed settings of DFT's correction of a hop: it takes up to 10 quasi-Newton steps, which start from the potential's force constants and move no atom over 0.2 Å. They end once the next is predicted to change the energy by under 0.02 eV, or 0.06 after the last that is allowed, and that change is added. A saddle whose first forces reach 0.15 eV/Å (rms) is also tested by a step off it, if any step is left."], "values": {"barrier_eV": 0.02, "path_crosses_the_crystal": "in all three directions", "hops_calculated_in_DFT": [{"between": "two Li sites", "length_Å": 2.67, "direction": "along ⟨111⟩", "saddle_above_the_lowest_form_eV": 0.02}], "neighbours_of_the_moving_atom": {"at_the_limiting_saddle": "6 Ga at 2.62 Å and 6 Li at 3.06 Å", "nearest_other_atom_there": "Ga at 3.94 Å", "nearest_Ga_there_had_they_not_moved": "2.56 Å", "nearest_Ga_when_it_is_on_its_lattice_site": "10 at 2.67 to 3.09 Å"}, "size_correction_in_the_barrier_eV": 0.0, "by_the_learned_potential_alone": {"barrier_eV": 0.04, "energies_along_the_limiting_hop_without_size_correction_eV": [0.0, 0.02, 0.04, 0.04, 0.04, 0.02, 0.0], "limiting_hop_bows_by_Å": 0.0}}, "structure": {"origin_choice": 2, "cell": {"a": 6.171}, "sites": [["Li", "8a", 0.125, 0.125, 0.125], ["Ga", "8b", 0.375, 0.375, 0.375]], "relaxed_in": "r²SCAN", "starting_structure": "a measured one from the Crystallography Open Database"}, "measured": ["The measured activation energy for migration of its Li atoms is 0.11 eV, around 175 K, from ⁷Li NMR spin–lattice relaxation (Nakamura et al., Faraday Discussions, 2007).", "An activation energy can include the energy of making or freeing the defect that moves, and is a mean over the paths that are taken."], "ground_state": {"method": "r²SCAN", "program": "dft", "energy_above_hull_meV_per_atom": 11, "magnetic_order": "none"}, "notes_on_the_results": {"notes": ["For the saddle, DFT's energy is that of a structure which the potential relaxed and DFT didn't, since DFT's forces on it were already small. Only hops between Li's own sites were tried, though in an alloy a path through another element's may be lower.", "On the potential's vacancy and saddle, r²SCAN found forces of 0.03 eV/Å (rms). Relaxing the vacancy in r²SCAN moved atoms by up to 0.12 Å. That took 1 step for the vacancy.", "In the supercell the potential has 0.04 eV for the saddle that limits its own easiest path, and on the same structures, with no atom moved, a second potential, PET-OMat, has 0.05 eV."]}, "run_times": {"this_property": ["The learned potential PET-MAD, relaxations and nudged elastic bands for a vacancy's hops, then single points of the smaller cell in PET-OMat (63 atoms, at least 1 path, minima and saddles relaxed again with 255 atoms): 2.1 min on 16 vCPUs (AMD EPYC).", "The learned potential PET-MAD, finite-difference Hessian to precondition DFT's steps, 2 runs (63 atoms): 57 s each on 4 vCPUs (AMD EPYC).", "r²SCAN single point, 3 runs (63 atoms, 4×4×4 k-mesh): 14 to 60 s each on 16 vCPUs (Intel Xeon), summing to 97 s.", "Together these used 67 vCPU-minutes."]}}